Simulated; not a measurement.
{"formula": "Rb2CoAuO4", "space_group": "Amm2", "property": "altermagnetism and spin splitting", "method": {"name": "r²SCAN+U (U = 2.3 eV on Co)", "program": "dft", "known_error": "Its classing of a given order agreed with a second analysis for all 137 antiferromagnets in our tests, so it is as sure as the calculated order and structure."}, "notes": ["The values leave out spin–orbit coupling.", "The remaining notes are on the crystal's structure and ground state.", "In our tests on oxides, the gap in r²SCAN with a U missed measured ones by 0.5 eV on average, and was about as often too wide as too narrow.", "r²SCAN+U can choose the wrong magnetic order, or give one to a crystal that really has none."], "structure": {"cell": {"a": 5.769, "b": 4.718, "c": 12.159}, "sites": [["Rb", "2a", 0, 0, 0], ["Rb", "2b", 0.5, 0, 0.3963], ["Co", "2a", 0, 0, 0.6992], ["Au", "2b", 0.5, 0, 0.6947], ["O", "4c", 0.2264, 0, 0.5934], ["O", "4c", 0.2352, 0, 0.8008]], "relaxed_in": "r²SCAN+U (U = 2.3 eV on Co)", "starting_structure": "a calculated one from the Open Quantum Materials Database"}, "values": {"is_altermagnet": false, "largest_spin_moment_within_a_sphere_μB": 1.7}, "ground_state": {"method": "r²SCAN+U", "program": "dft", "energy_above_hull_meV_per_atom": 0, "magnetic_order": "antiferromagnetic"}, "notes_on_the_results": {"notes": ["In the calculated order, spins are opposed in all of the Co–Co pairs at 4.72 Å and in all at 5.77 Å. The real crystal's pattern can be another.", "It isn't an altermagnet, since a translation takes one spin's atoms to the other's, which makes the two spins' bands the same at every k-point. None of the orders that were searched is one."]}}